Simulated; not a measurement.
{"formula": "VCrPd", "space_group": "P4/nmm", "property": "orbital make-up of the electronic states", "method": {"name": "r²SCAN, with Löwdin's projections of the states", "program": "our DFT code", "known_error": "In our tests on 61 crystals, our DFT code and VASP agreed within 0.05 eV on a centre and 1 point on a share nine times in ten, but another choice of orbitals often changes a share by 10 to 60% of itself, and typically moves a centre by 0.1 eV, or by 0.3 for an early metal's d and 0.7 for a metal's p."}, "notes": ["Our DFT code projects the states on free atoms' orbitals, made orthogonal by Löwdin's method, and our own script averages over energy, so counts and shares are approximate.", "A shell's centre is the mean energy of the middle 80% of its filled states, over all its element's atoms, and its marks are the means around their 10% and 90% points. Its count includes its share of the bonds, so a formally empty shell has one too.", "Energies are from the Fermi level, and states are counted down to −12 eV, or −17 for V 3d and Cr 3d. A shell may have gaps between its marks, so its centre is a mean and needn't be a level. Weight in a distant band can pull a mark far out, and the centre too.", "Densities of states are of both spins, and are converged to about 5%, except beside narrow peaks and in dips. Those at the Fermi level are averaged over about 0.1 eV, so beside a steep edge they take in its tail.", "The rest of the states lies in shells that aren't named, such as most elements' outer s, or in no orbital, as between the atoms. Most metals' empty p shells aren't projected on, so their neighbours' counts and shares take in part of that weight.", "The remaining notes are on the crystal's structure and ground state.", "r²SCAN puts the magnetic metals Cr, Fe and Co too low in energy beside many of their compounds, so one that has been made can seem unstable, most of all where that element is among its competing phases.", "r²SCAN can give a metal moments that are too large, or that the real one lacks, and can choose the wrong order."], "values": {"filled_shells": {"V 3d": {"electrons_per_atom": 3.8, "centre_eV": -2.13, "lower_mark_eV": -4.4, "upper_mark_eV": -0.4}, "Cr 3d": {"electrons_per_atom": 5.1, "centre_eV": -2.38, "lower_mark_eV": -3.8, "upper_mark_eV": -1.3}, "Pd 4d": {"electrons_per_atom": 9.2, "centre_eV": -3.61, "lower_mark_eV": -5.1, "upper_mark_eV": -1.6}}, "states_at_the_fermi_level_per_eV_per_atom": 0.5, "mean_states_per_eV_per_atom_in_ranges_from_the_fermi_level": {"−1.5 to 0 eV": 0.74, "−0.3 to 0 eV": 0.56, "0 to 0.3 eV": 0.74, "0 to 1.5 eV": 1.1}, "shares_at_the_fermi_level_percent": {"V 3d": 59, "Pd 4d": 15, "Cr 3d": 14, "the rest": 12}, "states_at_the_fermi_level_per_eV_per_atom_of_its_element": {"V 3d": 0.89, "Cr 3d": 0.21, "Pd 4d": 0.23}}, "structure": {"origin_choice": 2, "cell": {"a": 2.975, "c": 9.434}, "sites": [["V", "2c", 0.25, 0.25, 0.2392], ["Cr", "2c", 0.25, 0.25, 0.9232], ["Pd", "2c", 0.25, 0.25, 0.6034]], "relaxed_in": "r²SCAN", "starting_structure": "a calculated one from the Alexandria database"}, "ground_state": {"method": "r²SCAN", "program": "our DFT code", "energy_above_hull_meV_per_atom": 66, "magnetic_order": "antiferromagnetic"}, "notes_on_the_results": {"notes": ["Within 1.5 eV of the Fermi level the density of states, per eV and atom and averaged over about 0.1 eV, is highest (1.74) at the upper end of that range. Within 1.5 eV of the Fermi level it is lowest (0.49) at −0.05 eV."]}, "run_times": {"this_property": ["Our DFT code, r²SCAN single point with density of states (6 atoms, 576 k-points, 3,388-point k-mesh for the density of states, spin-polarised): 44 s on 16 vCPUs (AMD EPYC)."]}}